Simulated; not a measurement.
{"formula": "La2BiCuSe5", "space_group": "Cmc2_1", "property": "effective masses", "method": {"name": "r²SCAN+rVV10 without spin–orbit coupling or phonons, as the bare bands' conductivity masses, averaged over each edge's carriers at 300 K", "program": "The DFT code and BoltzTraP2 26.3.1"}, "notes": ["A carrier's mass is the harmonic mean over directions.", "The distance to the next band is the least at one k-point, among the states within 0.1 eV of the edge.", "Spin–orbit coupling on its heavy atoms can change the masses markedly.", "Coordinates of k are in the reciprocal axes of the conventional cell.", "The remaining notes are on the crystal's structure and ground state.", "The ground state's band edges weren't searched for again with spin–orbit coupling, so its gap with that may be too wide. The ground state's two gaps alone don't show whether spin–orbit coupling has inverted the bands.", "r²SCAN+rVV10 puts Cu's and Ag's filled d levels too high, so such a compound's gap is typically 0.6 to 1.1 eV too narrow, and can close.", "With spin–orbit coupling a gap in r²SCAN+rVV10 is usually too narrow, unless the bands are inverted, so it needn't be nearer the real one than the gap without."], "caution": "Some of these results are doubtful; see the notes after them.", "structure": {"cell": {"a": 4.146, "b": 17.677, "c": 12.364}, "sites": [["La", "4a", 0, 0.1154, 0], ["La", "4a", 0, 0.1157, 0.3782], ["Bi", "4a", 0, 0.1867, 0.6845], ["Cu", "4a", 0, 0.4971, 0.7002], ["Se", "4a", 0, 0.0353, 0.6198], ["Se", "4a", 0, 0.2943, 0.0215], ["Se", "4a", 0, 0.297, 0.3534], ["Se", "4a", 0, 0.3553, 0.6859], ["Se", "4a", 0, 0.4926, 0.3939]], "relaxed_in": "r²SCAN+rVV10", "starting_structure": "a calculated one from the Alexandria database"}, "values": {"electron_mass_mₑ": 0.48, "electron_masses_by_direction_mₑ": {"along a": 0.43, "along b": 0.48, "along c": 0.55}, "electron_density_of_states_mass_mₑ": 0.66, "effective_density_of_conduction_states_at_300_K_per_cm3": 1.3e+19, "conduction_bottom_at": "near k = (0, 0.5, 0)", "distance_to_the_next_conduction_band_eV": 0.2, "hole_mass_mₑ": 1.0, "hole_masses_by_direction_mₑ": {"along a": 0.49, "along c": 1.1, "along b": 21}, "hole_density_of_states_mass_mₑ": 1.6, "effective_density_of_valence_states_at_300_K_per_cm3": 5.2e+19, "valence_top_at": "Γ", "distance_to_the_next_valence_band_eV": 0.08}, "ground_state": {"method": "r²SCAN+rVV10", "program": "dft", "energy_above_hull_meV_per_atom": 13, "magnetic_order": "none"}, "notes_on_the_results": {"notes": ["HSE06 puts the valence top near k = (0, 0.74, 0), so the holes' masses may differ from these.", "Spin–orbit coupling may invert these bands, which would make these masses false.", "With spin–orbit coupling the valence top is at a point near k = (0, 0.17, 0), so the holes' masses may differ from these."], "on_the_method": {"known_error": "Spin–orbit coupling takes much of this crystal's gap, so these masses can be far off, which our tests don't cover."}}, "run_times": {"this_property": ["r²SCAN+rVV10 single point with band energies, 7 runs (18 atoms, 81 k-points): from 11 s (bands at 1 k-point) to 2.3 min (bands at 320 k-points) on 16 vCPUs (AMD EPYC), summing to 7.9 min.", "BoltzTraP2, band interpolation and Boltzmann transport (18 atoms, 7 bands, 509 irreducible k-points): 16 s on 4 vCPUs (AMD EPYC).", "Together these used 2.1 vCPU-hours."]}}